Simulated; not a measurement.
{"formula": "GeF3", "space_group": "P4_2/mcm", "property": "relaxed structure and formation energy", "method": {"name": "r²SCAN", "program": "dft", "known_error": "On oxides and halides in our tests, it missed measured formation enthalpies by 0.07 eV per atom and volumes by 1% on average. Its competing phases and elements may have used any of our builds. Put on one zero, their energies agreed within 0.13 meV per atom in nine of ten, but about one magnetic run in fifty ended in another state."}, "notes": ["A learned potential took the relaxation's first steps, and DFT finished it. No distortion of lower symmetry was looked for, except any that an order of spins or orbitals brings, so the crystal may be unstable against one.", "The hull is built from a list of measured and predicted phases of these elements, in the same method. Most of those were relaxed by a learned potential and then loosely by DFT, which in a few left the potential's cell as it was.", "A label such as Ge1 counts that element's sites, in the structure's order.", "The formation energy is relative to diamond Ge and F₂ molecules.", "The gap of a halide in r²SCAN is typically 25 to 35% too narrow, by our tests."], "values": {"formation_energy_eV_per_atom": -2.379, "energy_above_hull_meV_per_atom": 52, "cohesive_energy_eV_per_atom": 4.01, "band_gap_eV": 4.47, "gap_is_direct": true, "least_direct_gap_eV": 4.47, "density_g_per_cm3": 4.47, "volume_Å3_per_atom": 12.04, "magnetic_order": "none", "dimensions_of_bonding": 3, "is_polar": false, "nearest_neighbours_Å": {"Ge–F": 1.79}, "neighbours": {"Ge1": "6 F (2 at 1.79 and 4 at 1.81 Å) [GeF₆ octahedron]", "Ge2": "4 F at 2.21 Å [GeF₄, with angles of 100 and 130°]", "F1": "1 Ge at 1.79 Å", "F2": "2 Ge at 1.81 and 2.21 Å (161° apart)"}, "shortest_distances_of_other_pairs_Å": {"Ge–Ge": 3.97}, "lowest_mixture_of_other_formulas": [{"formula": "Ge3F8", "space_group": "P2_1/c", "share_of_atoms": 0.688, "formation_energy_eV_per_atom": -2.385, "structure_is_from": "the Materials Project"}, {"formula": "GeF4", "space_group": "Cmce", "share_of_atoms": 0.312, "formation_energy_eV_per_atom": -2.532, "structure_is_from": "our own calculations"}], "energy_above_that_mixture_meV_per_atom": 52}, "structure": {"cell": {"a": 4.68, "c": 8.794}, "sites": [["Ge", "2a", 0, 0, 0], ["Ge", "2d", 0.5, 0.5, 0.25], ["F", "4i", 0.2709, 0.2709, 0], ["F", "8o", 0.1969, 0.1969, 0.3564]], "relaxed_in": "r²SCAN", "before_relaxation": {"source": "a guess, made by putting other elements into another crystal's structure, and relaxing or resizing it with learned potentials", "space_group": "P4_2/mcm", "cell": {"a": 4.621, "c": 9.085}, "sites": [["Ge", "2a", 0, 0, 0], ["Ge", "2d", 0.5, 0.5, 0.25], ["F", "4i", 0.273, 0.273, 0], ["F", "8o", 0.1964, 0.1964, 0.3585]]}}, "notes_on_the_results": {"notes": ["Through its 6 F, Ge1 shares corners with 4 Ge (Ge–F–Ge 161°). Through its 4 F, Ge2 shares corners with 4 Ge (Ge–F–Ge 161°).", "Another structure of this formula, one built by analogy in space group Fm-3m, lies 18 meV per atom below the crystal. That structure has a formation energy of −2.397 eV per atom and 16.3 Å³ per atom, and is listed with 8 atoms in its primitive cell. On its own mesh of k-points, that structure's gap is 4.4 eV in r²SCAN.", "The GeF₄ in the mixture lies 4 meV per atom below a measured form, which is in space group I-43m (COD 1530188).", "The relaxed crystal is itself among the listed phases, one built by analogy with a form of PbF₃.", "No moments survive from a start with parallel spins.", "The band gap is direct, at X."]}, "run_times": {"relaxation_and_ground_state": ["The learned potential PET-MAD, first guess at the structure, which DFT may not use (16 atoms): 14 s on 4 vCPUs (AMD EPYC).", "r²SCAN single point, 2 runs (16 atoms): 8 s (192 k-points) and 10 s (75 k-points, spin-polarised) on 4 vCPUs (AMD EPYC).", "r²SCAN relaxation (16 atoms, 75 k-points, 6 steps): 9 s on 4 vCPUs (AMD EPYC).", "r²SCAN single point with band energies, 3 runs (16 atoms, 75 k-points): from 7 s (bands at 7 k-points) to 8 s (bands at 20 k-points) on 4 vCPUs (AMD EPYC), summing to 23 s.", "Together these used 4.3 vCPU-minutes."]}}